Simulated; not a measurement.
{"formula": "TiSnO4", "space_group": "Cmmm", "property": "band gap under pressure", "method": {"name": "r²SCAN, from cells of slightly less and more volume with the shape and atoms relaxed, at 0 K", "program": "dft", "known_error": "In our tests of r²SCAN on nine mostly stiff crystals without moments, the gap's dE/d ln V was on average 1.0 eV from the measured one and its dE/dP 7 meV per GPa, though a soft crystal's error per GPa can be many times that."}, "notes": ["The slopes leave out spin–orbit coupling, which can change them.", "The remaining notes are on the crystal's structure and ground state.", "The gap in r²SCAN is typically 20 to 30% too narrow, by our tests."], "structure": {"cell": {"a": 6.619, "b": 6.643, "c": 3.071}, "sites": [["Ti", "2a", 0, 0, 0], ["Sn", "2c", 0.5, 0, 0.5], ["O", "4g", 0.2969, 0, 0], ["O", "4j", 0, 0.1871, 0.5]], "relaxed_in": "r²SCAN", "starting_structure": "a calculated one from the Materials Project"}, "values": {"gap_slope_with_pressure_meV_per_GPa": 16.9, "gap_slope_with_log_volume_eV": -3.68, "least_direct_gap_slope_with_log_volume_eV": -3.68, "hydrostatic_bulk_modulus_GPa": 217}, "ground_state": {"method": "r²SCAN", "program": "dft", "energy_above_hull_meV_per_atom": 25, "band_gap_eV": 2.21, "band_gap_with_spin_orbit_eV": 2.21, "magnetic_order": "none"}, "notes_on_the_results": {"notes": ["With 2% less and more volume (steps of 0.02 in ln V), and the shape and atoms relaxed, the pressure changes by +4.57 and −4.12 GPa, which is a bulk modulus of 217 GPa. Each 1% of volume changes a by 0.38%, b by 0.42% and c by 0.20%.", "The r²SCAN gap changes by +75 meV when squeezed and by −72 meV when stretched, so dE/d ln V is −3.68 eV and dE/dP is 16.9 meV per GPa.", "The gap stays direct, so the least direct gap has nearly the same slope."]}, "run_times": {"this_property": ["r²SCAN relaxation in a fixed cell, 6 runs (6 atoms, 512 k-points): from 6 s (1 step) to 11 s (4 steps) on 4 vCPUs (AMD EPYC), summing to 55 s.", "r²SCAN single point with band energies, 3 runs (6 atoms, 128 k-points): from 4 s to 6 s (both of those: bands at 68 k-points) on 4 vCPUs (AMD EPYC), summing to 15 s.", "Together these used 4.7 vCPU-minutes."]}}